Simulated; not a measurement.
{"formula": "SrMg11Pd", "space_group": "C2/m", "property": "orbital make-up of the electronic states", "method": {"name": "r²SCAN, with Löwdin's projections of the states", "program": "our DFT code", "known_error": "In our tests on 61 crystals, our DFT code and VASP agreed within 0.05 eV on a centre and 1 point on a share nine times in ten, but another choice of orbitals often changes a share by 10 to 60% of itself, and typically moves a centre by 0.1 eV, or by 0.3 for an early metal's d and 0.7 for a metal's p."}, "notes": ["Our DFT code projects the states on free atoms' orbitals, made orthogonal by Löwdin's method, and our own script averages over energy, so counts and shares are approximate.", "A shell's centre is the mean energy of the middle 80% of its filled states, over all its element's atoms, and its marks are the means around their 10% and 90% points. Its count includes its share of the bonds, so a formally empty shell has one too.", "Energies are from the Fermi level, and states are counted down to −12 eV. A shell may have gaps between its marks, so its centre is a mean and needn't be a level. Weight in a distant band can pull a mark far out, and the centre too.", "Densities of states are of both spins, and are converged to about 5%, except beside narrow peaks and in dips. Those at the Fermi level are averaged over about 0.1 eV, so beside a steep edge they take in its tail.", "The empty d shell of Sr is projected on for the shares, and not for the counts.", "The d shell of Sr is wide enough to take in part of the neighbours' states, so its weight at the Fermi level can be too high."], "caution": "Some of these results are doubtful; see the notes after them.", "structure": {"cell": {"a": 5.737, "b": 14.522, "c": 7.759, "beta": 110.13}, "sites": [["Sr", "2a", 0, 0, 0], ["Mg", "2c", 0, 0, 0.5], ["Mg", "4e", 0.25, 0.25, 0], ["Mg", "8j", 0.0979, 0.3945, 0.2287], ["Mg", "8j", 0.1872, 0.1713, 0.3622], ["Pd", "2d", 0, 0.5, 0.5]], "relaxed_in": "r²SCAN", "starting_structure": "a calculated one from the Alexandria database"}, "values": {"filled_shells": {"Pd 4d": {"electrons_per_atom": 9.7, "centre_eV": -3.04, "lower_mark_eV": -3.6, "upper_mark_eV": -2.1}}, "states_at_the_fermi_level_per_eV_per_atom": 0.54, "mean_states_per_eV_per_atom_in_ranges_from_the_fermi_level": {"−1.5 to 0 eV": 0.44, "−0.3 to 0 eV": 0.5, "0 to 0.3 eV": 0.44, "0 to 1.5 eV": 0.37}, "shares_at_the_fermi_level_percent": {"Sr 4d": 23, "Pd 4d": 2, "the rest": 75}, "states_at_the_fermi_level_per_eV_per_atom_of_its_element": {"Sr 4d": 1.59, "Pd 4d": 0.17}}, "ground_state": {"method": "r²SCAN", "program": "our DFT code", "energy_above_hull_meV_per_atom": 25, "magnetic_order": "none"}, "notes_on_the_results": {"notes": ["Within 1.5 eV of the Fermi level the density of states, per eV and atom and averaged over about 0.1 eV, is highest (0.55) at −0.05 eV. Within 1.5 eV of the Fermi level it is lowest (0.30) at +0.90 eV.", "The rest of the states lies in shells that aren't named, such as most elements' outer s, or in no orbital, as between the atoms. At the Fermi level it is so large that the named shells are a poor description. Most metals' empty p shells aren't projected on, so their neighbours' counts and shares take in part of that weight."]}, "run_times": {"this_property": ["Our DFT code, r²SCAN single point with density of states, 2 runs (13 atoms, 245 k-points, 1,521-point k-mesh for the density of states): 54 to 57 s each on 16 vCPUs (AMD EPYC).", "Of these, the runs added for the analysis of the shells (methods run: r²SCAN) used 15 vCPU-minutes.", "Of these, the runs added for the analysis of the Fermi level (methods run: r²SCAN) used 14 vCPU-minutes.", "A calculation may also rest on runs that weren't added for it."]}}